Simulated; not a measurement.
{"formula": "RbSrYCl6", "space_group": "P-31c", "property": "band gap", "method": {"name": "HSE06, without phonons or spin–orbit coupling, but for the values that name the coupling", "program": "dft"}, "notes": ["HSE06's band edges were sought on its k-mesh, at points where the ground state's bands lie at or near their edges, and where its own levels pointed to a narrower gap. So a place that symmetry doesn't fix is usually taken from those bands, and is only rough.", "Coordinates of k are in the reciprocal axes of the conventional cell."], "structure": {"cell": {"a": 7.32, "c": 13.058}, "sites": [["Rb", "2b", 0, 0, 0], ["Sr", "2c", "1/3", "2/3", 0.25], ["Y", "2d", "2/3", "1/3", 0.25], ["Cl", "12i", 0.0248, 0.385, 0.634]], "relaxed_in": "r²SCAN+rVV10", "starting_structure": "a calculated one from the Alexandria database"}, "values": {"band_gap_eV": 6.84, "gap_type": "indirect", "valence_top_at": "near k = (0.22, 0, 0)", "conduction_bottom_at": "M", "least_direct_gap_eV": 6.87, "least_direct_gap_at": "M", "band_gap_with_spin_orbit_eV": 6.83}, "ground_state": {"method": "r²SCAN+rVV10", "program": "dft", "energy_above_hull_meV_per_atom": 53, "band_gap_eV": 5.91, "magnetic_order": "none"}, "notes_on_the_results": {"notes": ["At their nearest, the two edges' k-points lie 0.28 Å⁻¹ apart.", "The gap with spin–orbit coupling is HSE06's, less the 0.01 eV that the coupling takes from the gap in r²SCAN on this structure."], "on_the_method": {"known_error": "In our tests on 19 halides to which it gave over 6 eV, HSE06 was 2 eV narrower than the measured gap on average."}}, "run_times": {"this_property": ["HSE06 single point with band energies (18 atoms, 12 k-points, bands at 5 k-points): 30 s on 16 vCPUs (AMD EPYC).", "r²SCAN single point, 2 runs (18 atoms): 15 s (32 k-points) and 15 s (75 k-points) on 4 vCPUs (AMD EPYC).", "r²SCAN single point with band energies, 2 runs (18 atoms, 32 k-points): 8 s (bands at 24 k-points) and 10 s (bands at 26 k-points) on 16 vCPUs (AMD EPYC).", "r²SCAN+SOC single point with band energies (18 atoms, 32 k-points, with a search for the band edges over many further k-points): 19 s on 16 vCPUs (AMD EPYC).", "Together these used 20 vCPU-minutes.", "Of these, the runs added for a study of the band edges with spin–orbit coupling (methods run: r²SCAN, r²SCAN+SOC) used 12 vCPU-minutes.", "A calculation may also rest on runs that weren't added for it."]}}